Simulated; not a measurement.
{"conductor": "Ru (hcp)", "boundary": "(10-12)[1-210] symmetric tilt boundary", "disorientation_deg": 85, "guest": "Sc", "series": ["The resistance that guests add to the (10-12)[1-210] symmetric tilt boundary of Ru (hcp)", "The resistance that Sc adds to conductors' grain boundaries"], "method": "Landauer transmission at zero bias between two semi-infinite perfect crystals, from plane-wave PAW DFT in our DFT code, in r²SCAN, PBEsol and LAK (the meta-GGA of Lebeda, Aschebrock and Kümmel), all on one structure. The junction's potential comes from a slab of 62 atoms, with about 15 Å or more of each crystal, k-points that span 38 Å or more, a Gaussian smearing of 0.1 eV and no search for lower electronic states. Each crystal's potential comes from a bulk run of its own. The plane waves fade out smoothly around 450 eV in r²SCAN, 360 eV in PBEsol and 570 eV in LAK. The conductance per area, G, is averaged over the electrons' energies at 300 K, with the atoms at rest, and is summed over 1,213 inequivalent k-points in r²SCAN, which the program refined. With G₁ and G₂ the perfect crystals' ballistic conductances, the specific resistance is 1/G − (1/G₁ + 1/G₂)/2, a formula that takes the arriving electrons' directions to be randomised. 1 fΩ m² is 10⁻¹⁵ Ω m². Those sizes and methods are of the cell with 5.84 guests per nm². The clean boundary has the same cutoffs, in its own repeat.", "structure_found_by": "The clean boundary is flat, ordered and at 0 K. 2,447 trials on interatomic potentials, ranked by the learned potential PET-MAD, proposed its forms. r²SCAN relaxed the best in a periodic bicrystal, whose boundaries are about 13 Å apart, and this is the lowest that ended soundly, or the simplest that ties with it. It was then set between two perfect crystals at r²SCAN's lattice, which were held at the offset of that bicrystal's grains, and r²SCAN relaxed the 19 Å between them again, in a slab with about 7 Å or more of each. At 1.46 guests per nm², a learned potential proposed the guest's sites, r²SCAN relaxed 6 of them, and the lowest sound one was taken. Each denser cell starts from that site in a smaller repeat, with no new search, so it needn't be the lowest form at its coverage, and whether it would form wasn't calculated. Every cell was relaxed as a bicrystal with guests at one of its two boundaries, whose grains could part and slide, and then between perfect crystals as the clean one was. The guests are an ordered array, and not a random one. The dilute guest had no moment over 0.1 μB, so no cell has spin.", "tests": "On 15 ordered grain boundaries in 11 conductors, 25 Å of each crystal in the slab changed the resistance by at most 0.5%. Relaxing a region about 10 Å thicker around each of those boundaries changed its resistance by at most 2%. As a second code, SIESTA with TBtrans repeated 200 of our smaller ordered boundaries in PBEsol, on the same structures and by the same formula. Of those, 95 had a guest, and 183 were drawn at random. It gave no result on 2 more. Our DFT code's whole resistance differed from SIESTA's by a median 1.3%, and by at most 20%. In seven null tests, in which the guest was the host's own atom in a shaken supercell, the resistance came within 1.5% of the clean boundary's, and our margin for a real change is twice that. Without the refined run, what the guests add in the main method moved by a median 0.2% of the clean boundary's resistance, and by at most 3%, in 51 cells of 19 cases. A null test at copper's coherent twin was then 3.6% off, so without that run the margin is 7% at a boundary that reflects under a tenth.", "lab_check": "We found no usable measurement of what a known amount of an impurity adds to a boundary's resistance. On elemental metals' clean boundaries this method missed its lab check, as in earlier studies, since real polycrystals resisted up to several times as much.", "the_dilute_site": {"about": "In r²SCAN, PBEsol and RPBE, on r²SCAN's structures, scaled to each method's lattice, at a fixed length and at 0 K. A negative energy favours the boundary over the guest's lowest site in the bulk. In 20 tests, twice the area moved such an energy by about 0.04 eV on average (3 to 6% of the mean size), and by 0.2 eV at most. The lab check above isn't of these energies.", "sort": "in place of Ru", "distance_from_the_boundary's_plane_A": 0.0, "segregation_energy_eV": {"r²SCAN": -0.85, "PBEsol": -0.88, "RPBE": -0.82}}, "by_coverage": [{"guests_per_nm2": 1.46, "guests'_spacing_along_their_rows_and_between_those_A": [8.3, 8.2], "doubts": ["Some of these results are doubtful; see the notes after them."], "results": {"r²SCAN": {"specific_resistance_fOhm_m2": 0.568, "conductance_per_fOhm_m2": 0.8759, "perfect_crystal's_ballistic_conductance_per_fOhm_m2": 1.74, "percent_of_channels_reflected": 49.8, "program's_estimate_of_the_k_sum's_error_in_the_conductance_percent": 0.9}, "PBEsol": {"specific_resistance_fOhm_m2": 0.569, "conductance_per_fOhm_m2": 0.8727, "perfect_crystal's_ballistic_conductance_per_fOhm_m2": 1.73, "percent_of_channels_reflected": 49.7, "program's_estimate_of_the_k_sum's_error_in_the_conductance_percent": 0.9}, "LAK": {"specific_resistance_fOhm_m2": 0.573, "conductance_per_fOhm_m2": 0.8738, "perfect_crystal's_ballistic_conductance_per_fOhm_m2": 1.75, "percent_of_channels_reflected": 50.1, "program's_estimate_of_the_k_sum's_error_in_the_conductance_percent": 0.9}}, "clean_boundary's_specific_resistance_fOhm_m2": {"r²SCAN": 0.544, "PBEsol": 0.544, "LAK": 0.55}, "added_resistance_fOhm_m2": {"r²SCAN": 0.024, "PBEsol": 0.025, "LAK": 0.023}, "added_as_percent_of_the_clean": {"r²SCAN": 4, "PBEsol": 5, "LAK": 4}, "agreement": "All 3 methods with a value have it raise the resistance, by 4% to 5%.", "in_r²SCAN": {"guest's_neighbours_within_1.25_times_its_shortest_bonds_A": {"Ru": [2.63, 2.73, 2.73, 2.79, 2.79, 2.79, 2.79, 2.96, 2.96, 2.96, 2.97, 2.98, 2.98]}, "widening_over_the_clean_boundary_A": 0.05, "grains'_slide_from_the_start_A": 0.0, "largest_change_in_a_distance_under_3.5_A_from_the_start_A": 0.01, "guest's_Bader_charge_e": 1.54}, "notes_on_the_results": {"doubts": ["In r²SCAN and PBEsol and LAK this cell or the clean one lacks the second, refined self-consistent run, so their difference is less sure.", "In the transmission's longer slab r²SCAN leaves a force of 0.13 eV/Å on a relaxed atom."]}}, {"guests_per_nm2": 2.92, "guests'_spacing_along_their_rows_and_between_those_A": [5.4, 6.3], "doubts": ["Some of these results are doubtful; see the notes after them."], "results": {"r²SCAN": {"specific_resistance_fOhm_m2": 0.587, "conductance_per_fOhm_m2": 0.8605, "perfect_crystal's_ballistic_conductance_per_fOhm_m2": 1.74, "percent_of_channels_reflected": 50.5, "program's_estimate_of_the_k_sum's_error_in_the_conductance_percent": 0.8}, "PBEsol": {"specific_resistance_fOhm_m2": 0.592, "conductance_per_fOhm_m2": 0.855, "perfect_crystal's_ballistic_conductance_per_fOhm_m2": 1.73, "percent_of_channels_reflected": 50.6, "program's_estimate_of_the_k_sum's_error_in_the_conductance_percent": 0.8}, "LAK": {"specific_resistance_fOhm_m2": 0.588, "conductance_per_fOhm_m2": 0.8615, "perfect_crystal's_ballistic_conductance_per_fOhm_m2": 1.75, "percent_of_channels_reflected": 50.6, "program's_estimate_of_the_k_sum's_error_in_the_conductance_percent": 0.8}}, "clean_boundary's_specific_resistance_fOhm_m2": {"r²SCAN": 0.544, "PBEsol": 0.544, "LAK": 0.55}, "added_resistance_fOhm_m2": {"r²SCAN": 0.043, "PBEsol": 0.048, "LAK": 0.038}, "added_as_percent_of_the_clean": {"r²SCAN": 8, "PBEsol": 9, "LAK": 7}, "agreement": "All 3 methods with a value have it raise the resistance, by 7% to 9%.", "in_r²SCAN": {"guest's_neighbours_within_1.25_times_its_shortest_bonds_A": {"Ru": [2.63, 2.71, 2.71, 2.78, 2.78, 2.78, 2.78, 2.98, 2.98, 2.98, 2.98, 3.0, 3.0]}, "widening_over_the_clean_boundary_A": 0.11, "grains'_slide_from_the_start_A": 0.0, "largest_change_in_a_distance_under_3.5_A_from_the_start_A": 0.11, "guest's_Bader_charge_e": 1.54}, "notes_on_the_results": {"doubts": ["In r²SCAN and PBEsol and LAK this cell or the clean one lacks the second, refined self-consistent run, so their difference is less sure.", "In the transmission's longer slab r²SCAN leaves a force of 0.12 eV/Å on a relaxed atom."]}}, {"guests_per_nm2": 5.84, "guests'_spacing_along_their_rows_and_between_those_A": [2.7, 6.3], "doubts": ["Some of these results are doubtful; see the notes after them."], "results": {"r²SCAN": {"specific_resistance_fOhm_m2": 0.663, "conductance_per_fOhm_m2": 0.8084, "perfect_crystal's_ballistic_conductance_per_fOhm_m2": 1.74, "percent_of_channels_reflected": 53.6, "program's_estimate_of_the_k_sum's_error_in_the_conductance_percent": 0.7}, "PBEsol": {"specific_resistance_fOhm_m2": 0.653, "conductance_per_fOhm_m2": 0.8126, "perfect_crystal's_ballistic_conductance_per_fOhm_m2": 1.73, "percent_of_channels_reflected": 53.1, "program's_estimate_of_the_k_sum's_error_in_the_conductance_percent": 0.7}, "LAK": {"specific_resistance_fOhm_m2": 0.672, "conductance_per_fOhm_m2": 0.8034, "perfect_crystal's_ballistic_conductance_per_fOhm_m2": 1.75, "percent_of_channels_reflected": 54.0, "program's_estimate_of_the_k_sum's_error_in_the_conductance_percent": 0.7}}, "clean_boundary's_specific_resistance_fOhm_m2": {"r²SCAN": 0.544, "PBEsol": 0.544, "LAK": 0.55}, "added_resistance_fOhm_m2": {"r²SCAN": 0.118, "PBEsol": 0.109, "LAK": 0.122}, "added_as_percent_of_the_clean": {"r²SCAN": 22, "PBEsol": 20, "LAK": 22}, "agreement": "All 3 methods with a value have it raise the resistance, by 20% to 22%.", "in_r²SCAN": {"guest's_neighbours_within_1.25_times_its_shortest_bonds_A": {"Ru": [2.66, 2.8, 2.8, 2.8, 2.8, 3.03, 3.03, 3.04, 3.04, 3.04, 3.04], "Sc": [2.7, 2.7]}, "widening_over_the_clean_boundary_A": 0.24, "grains'_slide_from_the_start_A": 0.0, "largest_change_in_a_distance_under_3.5_A_from_the_start_A": 0.09, "guest's_Bader_charge_e": 1.42}, "notes_on_the_results": {"doubts": ["In r²SCAN and PBEsol and LAK this cell or the clean one lacks the second, refined self-consistent run, so their difference is less sure.", "In the transmission's longer slab r²SCAN leaves a force of 0.12 eV/Å on a relaxed atom."]}}], "the_boundary": {"about": "In r²SCAN, for the clean boundary in the periodic bicrystal. A bond joins atoms within 3.24 Å. An atom is disturbed if its neighbours lie, as a root mean square, over a tenth of the shortest bond from their places in either grain.", "lattice_constants_A": [2.704, 2.704, 4.262], "energy_J_m2": 0.97, "excess_volume_A3_per_A2": 0.09, "repeat's_area_A2": 17.1, "the_boundary's_plane_is": "a mirror", "disturbed_atoms_per_nm2": 11.7, "net_bonds_missing_per_nm2": 0.0, "shortest_distances_A": {"bicrystal": {"Ru–Ru": 2.53}, "bulk": {"Ru–Ru": 2.64}}}, "structure_at_5.84_guests_per_nm2": {"guest's_place_among_the_atoms_between_counted_from_0": 12, "repeat_in_the_plane_A": [[2.7041, 0.0, 0.0], [0.0, 6.3328, 0.0]], "lower_crystal": {"fills_the_heights_below_A": 3.203, "vectors_A": [[-2.7041, 0.0, 0.0], [0.0, -6.3328, 0.0], [1.352, 1.732, 1.5762]], "atoms_A": [["Ru", 0.0, 4.459, 6.092], ["Ru", 1.352, 3.602, 8.194]]}, "atoms_between_A": [["Ru", 0.0, 4.742, 3.466], ["Ru", 1.352, 2.739, 4.516], ["Ru", 1.352, 0.154, 5.028], ["Ru", 0.0, 4.462, 6.085], ["Ru", 0.0, 1.863, 6.637], ["Ru", 1.352, 6.198, 7.67], ["Ru", 1.352, 3.61, 8.168], ["Ru", 0.0, 1.593, 9.25], ["Ru", 0.0, 5.352, 9.794], ["Ru", 1.352, 3.345, 10.768], ["Ru", 1.352, 0.758, 11.33], ["Ru", 0.0, 2.481, 12.814], ["Sc", 0.0, 5.144, 12.814], ["Ru", 1.352, 0.758, 14.298], ["Ru", 1.352, 3.345, 14.86], ["Ru", 0.0, 5.352, 15.833], ["Ru", 0.0, 1.593, 16.377], ["Ru", 1.352, 3.611, 17.459], ["Ru", 1.352, 6.198, 17.957], ["Ru", 0.0, 1.864, 18.99], ["Ru", 0.0, 4.462, 19.543], ["Ru", 1.352, 0.154, 20.6], ["Ru", 1.352, 2.739, 21.112], ["Ru", 0.0, 4.742, 22.161]], "upper_crystal": {"fills_the_heights_above_A": 22.425, "vectors_A": [[2.7041, 0.0, 0.0], [0.0, 6.3328, 0.0], [-1.352, -1.732, 1.5762]], "atoms_A": [["Ru", 1.352, 3.602, 17.433], ["Ru", 0.0, 4.46, 19.535]]}}, "run_times": ["r²SCAN relaxation between two leads, in our DFT code, 2 runs (42 atoms): 48 to 104 s each on 16 vCPUs (AMD EPYC).", "r²SCAN relaxation of a bicrystal and its third vector, in our DFT code (128 atoms): 179 s on 32 vCPUs (AMD EPYC).", "r²SCAN relaxation of a bicrystal and its third vector, in our DFT code (128 atoms): 11 s on one H200.", "r²SCAN relaxation between two leads, in our DFT code, 2 runs (84 to 168 atoms): 361 to 413 s each on 32 vCPUs (AMD EPYC, Intel Xeon).", "r²SCAN transmission in our DFT code, 2 runs (124 to 248 atoms): 121 to 336 s each on one H100.", "PBEsol transmission in our DFT code, 2 runs (124 to 248 atoms): 120 to 278 s each on one H100.", "LAK transmission in our DFT code, 2 runs (124 to 248 atoms): 128 to 361 s each on one H100.", "r²SCAN transmission in our DFT code, 2 runs (62 atoms): 333 to 1,139 s each on 16 vCPUs (AMD EPYC).", "PBEsol transmission in our DFT code, 2 runs (62 atoms): 295 to 1,522 s each on 16 vCPUs (AMD EPYC, Intel Xeon).", "LAK transmission in our DFT code, 2 runs (62 atoms): 379 to 1,509 s each on 16 vCPUs (AMD EPYC).", "r²SCAN relaxation of a bicrystal and its third vector, in our DFT code, 4 runs (32 to 64 atoms): 30 to 72 s each on 16 vCPUs (AMD EPYC, Intel Xeon)."]}